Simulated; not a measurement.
{"formula": "Hf2Ni3Ag", "space_group": "P4mm", "property": "electric field gradients and quadrupole couplings", "method": {"name": "r²SCAN", "program": "our DFT code", "known_error": "In our tests on 74 crystals, 83 quadrupole couplings of various elements lay typically 10% from the measured ones, and within 25% four times in five, though small ones can be far off."}, "notes": ["The gradients are for atoms at rest. Vzz is the tensor's principal value of largest size. A coupling is the size of eQVzz/h, for the isotope's tabulated quadrupole moment Q (Stone, IAEA, INDC(NDS)-0833, 2021). A site's number counts its element's sites in the structure's order.", "Spin–orbit coupling is left out, which can move the gradients at and beside Hf. In our tests it moved some heavy elements' by next to nothing, and Bi's in Bi₂Se₃ by over half."], "caution": "Some of these results are doubtful; see the notes after them.", "values": {"sites": {"Hf1": {"Vzz_1e21_V_per_m2": 7.8, "asymmetry": 0.0, "Vzz_axis": "along c (towards a neighbouring Ni)", "isotope": "177Hf", "quadrupole_coupling_size_MHz": 635, "highest_NQR_line_MHz": 136}, "Hf2": {"Vzz_1e21_V_per_m2": 9.63, "asymmetry": 0.0, "Vzz_axis": "along c (along its bonds to Ag and Ni)", "isotope": "177Hf", "quadrupole_coupling_size_MHz": 785, "highest_NQR_line_MHz": 168}, "Ni1": {"Vzz_1e21_V_per_m2": -4.6, "asymmetry": 0.0, "isotope": "61Ni", "quadrupole_coupling_size_MHz": 18.0, "highest_NQR_line_MHz": 9.01}, "Ni2": {"Vzz_1e21_V_per_m2": -5.61, "asymmetry": 0.0, "isotope": "61Ni", "quadrupole_coupling_size_MHz": 22.0, "highest_NQR_line_MHz": 11.0}, "Ni3": {"Vzz_1e21_V_per_m2": -4.03, "asymmetry": 0.0, "isotope": "61Ni", "quadrupole_coupling_size_MHz": 15.8, "highest_NQR_line_MHz": 7.89}, "Ag": {"Vzz_1e21_V_per_m2": -4.22, "asymmetry": 0.0}}}, "structure": {"cell": {"a": 3.273, "c": 8.417}, "sites": [["Hf", "1a", 0, 0, 0], ["Hf", "1b", 0.5, 0.5, 0.4606], ["Ni", "1a", 0, 0, 0.3052], ["Ni", "1a", 0, 0, 0.6213], ["Ni", "1b", 0.5, 0.5, 0.1424], ["Ag", "1b", 0.5, 0.5, 0.7968]], "relaxed_in": "r²SCAN", "starting_structure": "a calculated one from the Open Quantum Materials Database"}, "ground_state": {"method": "r²SCAN", "program": "our DFT code", "energy_above_hull_meV_per_atom": 105, "magnetic_order": "none"}, "notes_on_the_results": {"notes": ["The gradient at Ni1, Ni2 and Ni3 is less sure than the known error says. In our repeats of gradients over 0.3 × 10²¹ V/m² that passed our other checks, our DFT code's and VASP's sizes differed by over a quarter at 17 of 48 sites of Ni and 12 of 44 of Ir, against 4% of all others.", "At Ni1, Ni2, Ni3 and Ag, a coarser mesh of k-points may change the gradient by up to a quarter, or by 0.04 × 10²¹ V/m² where it is small."]}, "run_times": {"this_property": ["Our DFT code, r²SCAN single point with electric field gradients (6 atoms, 4,332 k-points): 50 s on 16 vCPUs (Intel Xeon).", "Our DFT code, r²SCAN single point with electric field gradients (6 atoms, 1,960 k-points): 63 s on 4 vCPUs (Intel Xeon).", "Together these used 18 vCPU-minutes."]}}